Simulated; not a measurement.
{"formula": "Y2O3", "space_group": "Ia-3", "property": "core-level shift in X-ray photoemission", "of": {"line": "Y 3d", "reference": "yttrium, in space group 194"}, "method": {"name": "r²SCAN without spin–orbit coupling, with a core electron taken out of one atom in a supercell of 40 atoms, and the valence electrons relaxed (ΔSCF). Our own script subtracts the reference crystal's result", "program": "VASP 6.6.1, with our DFT code and pydefect 0.10.1 for a charged supercell's images", "known_error": "In our tests on 16 lines of oxides with a gap, 11 shifts were 0.4 to 1.5 eV above the measured ones, by 1.1 on average, and the others, which were Ti's and those of the narrow-gap Bi₂O₂Se, were up to 0.8 below them."}, "notes": ["The hole leaves the supercell charged. The screening part includes a correction of +0.66 eV for its periodic images, with the electrons' permittivity of 3.7 that our DFT code gives in r²SCAN.", "Counted from the valence band's top, as the known error's measurements of such crystals are too, a shift tells as much of that top as of the atom's charge. Counted from the Fermi level, as most spectra are, the line would lie higher by up to that top's real distance from the conduction band. The top is r²SCAN's, whose error differs between kinds of state, so a small shift between two crystals with unlike tops may be the functional's.", "The sites of Y are numbered as the structure lists them, and a value without a site is the mean over its atoms.", "A positive shift is a higher binding energy than the reference's. The initial-state part is from the level's depth in the ground state, and the screening part is positive where the hole is screened less well than in the reference. Satellites, vibrations and surfaces are left out.", "The level's depth is from the crystal's own cell, and the screening part from two runs of the supercell with the same settings, with the hole and without. There the hole's atom is a species of its own, and the others may have softer PAW files.", "The reference was calculated at its measured structure.", "The remaining notes are on the crystal's structure and ground state.", "The gap in r²SCAN is typically 20 to 30% too narrow, by our tests."], "caution": "The crystal's structure or ground state is in some doubt; see the notes after the results.", "values": {"binding_energy_from_the_valence_band_top_eV": 154.54, "binding_energy_shift_eV": -1.26, "initial_state_part_eV": -3.72, "screening_part_eV": 2.46, "binding_energy_from_the_valence_band_top_by_site_eV": {"Y1": 154.62, "Y2": 154.51}, "binding_energy_shift_by_site_eV": {"Y1": -1.18, "Y2": -1.29}, "initial_state_part_by_site_eV": {"Y1": -3.65, "Y2": -3.74}, "screening_part_by_site_eV": {"Y1": 2.47, "Y2": 2.45}, "counted_from": "the valence band's top", "reference_counted_from": "the Fermi level"}, "structure": {"cell": {"a": 10.61}, "sites": [["Y", "8a", 0, 0, 0], ["Y", "24d", 0.2826, 0, 0.25], ["O", "48e", 0.0983, 0.1408, 0.6299]], "relaxed_in": "r²SCAN", "starting_structure": "a measured one from the Crystallography Open Database"}, "ground_state": {"method": "r²SCAN", "program": "our DFT code", "energy_above_hull_meV_per_atom": 0, "magnetic_order": "none"}, "notes_on_the_results": {"notes": ["The remaining notes are on the crystal's structure and ground state.", "Only estimates put some other structures of this formula higher, so one may still be lower. They rest partly on a stored DFT result in ABINIT's r²SCAN, shifted by a fit to the scale of our DFT code's r²SCAN, and partly on structures that a learned potential relaxed, and DFT didn't."]}, "run_times": {"this_property": ["Our DFT code, r²SCAN DFPT permittivity and Born charges with their ground state (40 atoms, 3×3×3 k-mesh, 3×3×3 k-mesh for the density and further k-points of its own for the field's response): 33 s on 16 vCPUs (AMD EPYC).", "pydefect, image-charge correction: 3 s on 4 vCPUs (AMD EPYC).", "Its runs, timed or not, include those on its reference."]}}